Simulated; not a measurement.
{"defect": "In in place of P (an antisite)", "place": "4.8 Å into the InP from interface 2, the lower cation-terminated (001) face of InP under HfO₂", "stack": "HfO₂ on In-terminated InP(001)", "series": ["In on the P site of InP in a stack of HfO₂ on In-terminated InP(001), by its depth at interface 2, the lower cation-terminated (001) face of InP under HfO₂"], "model": "The clean cell has 221 atoms and is 11.8 × 11.8 Å in the plane. It repeats 16 Å of InP and 12 Å of amorphous HfO₂, with no vacuum. The cell is a periodic stack of 16 Å of InP(001), at its own r²SCAN lattice in the plane, and 12 Å of amorphous HfO₂, of about 9.7 g/cm³. The channel's two faces have 36 In–O and 2 In–H bonds. Two of the crystal's own bonds beside them have opened. The film has just enough oxygen to close every shell. The learned potentials NEP89 and PET-MAD melted the film and cooled it over about 160 ps, with restraints that kept the faces' chosen bonds, the layers and a small dipole, and kept it from crystallising. It was chosen from several such quenches for a clean gap and a weak field in the channel, in r²SCAN. r²SCAN made and undid 24 defects in it, to let it settle, and relaxed its atoms and its period. A real interface has many local structures, and this is only one model.", "method": "Plane-wave PAW DFT in our DFT code, with waves that fade out about a cutoff of 510 eV and end at 561, the one k-point (¼, ¼, ¼) and 0.01 eV of Gaussian smearing. The meta-GGA r²SCAN and the screened hybrid HSE06 each relaxed all the atoms, at a fixed lattice. The learned potential PET-MAD, which knows no charge, relaxed 46 starts near this site and proposed 12 forms. Rough neutral single points, and then the relaxed states' orbitals, suggested which charges could be stable with the Fermi level between about -0.3 and 1.6 eV on HSE06's scale below. No charge past ±4 was tried, nor past ±2 in a cell that differs from the clean one only by an O atom or an added H. r²SCAN relaxed the likeliest forms, and some that were built by rule, with the charge +4, +3, +2, +1, 0, −1 or −2. In each charge that it held, it also relaxed any new form among the lowest two that another learned potential found from those forms and 32 or more distortions. That search had two rounds, whose starts and forms are counted together, repeats included. The second had more and other distortions, and handed up to twice as many forms to r²SCAN. HSE06 relaxed the lowest of them and further starts, with the charge +4, +3, +2, +1, 0, −1 or −2. Each charge's lowest state was then solved again, in every functional, with a free spin and a search for lower electronic states. A charge counts only if it stays at the defect. Its periodic images are removed by this study's own solution of Komsa and Pasquarello's model, with a Gaussian charge and a fitted dipole between layers of calculated permittivity, lined up at the far atoms. As a check, HSE06 relaxed each state again in a cell of twice the area, without that search. A layer's band edges are calculated apart, in the same functional on a k-mesh, and lined up by the potential at its inner atoms. They are the bulk material's, and lack a thin layer's confinement, though a monolayer's are those of the lone sheet. A crystal's have r²SCAN's shift from spin–orbit coupling, which nothing else has, and a glass's lie in the tails of its bands. No energy has vibrations or temperature.", "known_errors": "Against 10 measured levels of dangling bonds at Si and SiC under SiO₂, HSE06 was 0.58 eV off on average (28% of the gap). That failed our check, as it did no better between like cases than predicting no change. On Si its +1/0 levels were on average 0.31 eV too low (28%), and its 0/−1 levels 0.13 eV too high (12%). On SiC those of a C adatom over a second-layer C, which may not be the measured centre, were 2.01 eV too high (62%). Against 46 measured levels of main-group defects in bulk crystals, placed in the middle of such stacks' channels, HSE06 gave a value for 43, and was 0.13 eV off on average (7% of the gap). That missed our marks, but beat predicting no change between like cases. Against 24 measured levels of transition metals placed likewise, HSE06 was 0.18 eV off on average (13% of the gap). That passed our check. Against 9 measured levels in insulators, which are less surely assigned, HSE06 gave a value for 7, and was 0.54 eV off on average (8% of the insulator's calculated gap), mostly too low. That missed our marks, but beat predicting no change between like cases. Against 36 measured valence offsets at insulators, HSE06 was 0.73 eV off on average (36% of their size), mostly too low. That missed our marks, but beat predicting no change between like cases. HSE06's isotropic hyperfine couplings were a median of 22% from 9 measured ones. That missed our marks, but beat predicting no change between like cases. This stack's HSE06 barrier for holes from InP into amorphous HfO₂, as a mean over its interfaces, is 0.15 eV (8%) under one laboratory's measurement. This stack's HSE06 barrier for electrons from the valence edge of InP into amorphous HfO₂, as a mean over its interfaces, is 0.01 eV (0%) over one laboratory's measurement. A 4×4 k-mesh moved r²SCAN's formation energies of seven defects by up to 0.03 eV (about 1%) in a stack on Si that is 12 Å wide, and a Si vacancy's by 0.18 eV (about 5%) in one of 11 Å. The search for forms had one round unless the method says two, and it can miss a lower one, above all in a glass. After one round, a harder search put some charge over 0.1 eV lower in r²SCAN in 18 of 70 random defects, by 0.55 eV on average (19% of those formation energies) and up to 1.3. After two, a third round did so in 8 of 50 others, by 0.47 eV on average (23% of those formation energies) and up to 1.0. A state with fewer than two unpaired electrons had our DFT code's light search for lower electronic states, and its standard one lowered none of 180 such states. In 139 defects, VASP's r²SCAN levels on the same structures differed by 0.02 eV on average (0.8% of the first layer's HSE06 gap).", "notes": ["In HSE06 these atoms have left their sites in the clean stack, by up to 1.8 Å: in charge +4 and +3, In222. The energies and levels of such a charge include that rearrangement."], "conventions": "Edges, levels and orbitals count from each functional's own valence edge of InP, where that layer comes nearest to the defect. A formation energy has the Fermi level there, and exchanges atoms with tetragonal In and black P. A solid element has its r²SCAN structure, a dense k-mesh, and no spin unless it's Cr, Mn, Fe, Co or Ni. A hybrid's energy for a metal is a doubtful zero, as the program often warned there of an unstable state, and its search lowered Co and Ni by 0.1 to 0.3 eV an atom. Atoms keep their numbers in the clean stack. The near atoms' places count from the defect's centre, with z across the layers. Each is at its periodic image nearest that, so a bond may cross the cell's edge. An IAO charge is an atom's charge in our DFT code's intrinsic atomic orbitals. A distortion includes any shift of whole layers against each other, which so small a cell can exaggerate.", "the_site_in_the_clean_stack_in_HSE06": {"atoms": [{"atom": "P31", "bonds_angstrom": ["In 2.557", "In 2.572", "In 2.582", "In 2.585"], "bond_angles_degrees": [105.2, 105.5, 109.1, 111.0, 113.0, 113.2], "iao_charge": -0.32}]}, "band_edges_eV": {"HSE06": {"InP": {"valence": 0.0, "conduction": 1.32}, "amorphous HfO₂": {"valence": -1.52, "conduction": 4.03}}, "HISS": {"InP": {"valence": 0.0, "conduction": 1.7}, "amorphous HfO₂": {"valence": -1.9, "conduction": 4.45}}, "TASK": {"InP": {"valence": 0.0, "conduction": 1.78}, "amorphous HfO₂": {"valence": -1.11, "conduction": 4.2}}, "r²SCAN": {"InP": {"valence": 0.0, "conduction": 1.0}, "amorphous HfO₂": {"valence": -1.08, "conduction": 3.36}}, "G₀W₀ from HSE06, in the bulk crystal, on HSE06's scale, with no like correction to the defect's levels": {"known_error": "G₀W₀'s edges aren't shown to be better than the hybrids'. It has no vertex terms or vibrations, its gap of Si is 1.41 eV, or 26% over the 1.12 measured at room temperature, and a start from r²SCAN made seven crystals' gaps 6 to 15% narrower.", "InP": {"valence": -0.57, "conduction": 0.9}}}, "lowest held charges as the Fermi level rises through the gap of InP": {"HSE06": ["+4", "+3", "0", "−1", "−2"], "HISS": ["+4", "+3", "0", "−1", "−2"], "TASK": ["+4", "+3", "0", "−1", "−2"], "r²SCAN": ["+3", "0", "−1"]}, "charge_transition_levels": [{"charges": "+4/+3", "eV": {"HSE06": 0.28, "HISS": 0.4, "TASK": 0.08, "r²SCAN": -0.01}, "against InP": {"in the gap": ["HSE06", "HISS", "TASK"], "under the valence edge": ["r²SCAN"]}, "in_HSE06": {"both_charges_can_be_the_lowest": true, "mass_weighted_distortion_angstrom_root_u": 7.0, "note": "The two charges differ in their bonds, so the distortion and any relaxation energy include that rebonding, which may have a barrier.", "from the edges of InP, eV": {"over_valence": 0.28, "under_conduction": 1.04}, "from the edges of amorphous HfO₂, eV": {"over_valence": 1.81, "under_conduction": 3.75}, "at the fixed atoms of charge +4": {"vertical_level_eV": 0.86, "relaxation_energy_eV": 0.58}, "at the fixed atoms of charge +3": {"vertical_level_eV": -0.29, "relaxation_energy_eV": 0.57}, "eV in a cell of twice the area": 0.25}}, {"charges": "+3/0", "eV": {"HSE06": 0.51, "HISS": 0.65, "TASK": 0.35, "r²SCAN": 0.23}, "against InP": {"in the gap": ["HSE06", "HISS", "TASK", "r²SCAN"]}, "in_HSE06": {"both_charges_can_be_the_lowest": true, "mass_weighted_distortion_angstrom_root_u": 17.0, "note": "The two charges differ in their bonds, so the distortion and any relaxation energy include that rebonding, which may have a barrier.", "from the edges of InP, eV": {"over_valence": 0.51, "under_conduction": 0.81}, "from the edges of amorphous HfO₂, eV": {"over_valence": 2.03, "under_conduction": 3.52}, "eV in a cell of twice the area": 0.51}}, {"charges": "0/−1", "eV": {"HSE06": 0.94, "HISS": 1.08, "TASK": 0.86, "r²SCAN": 0.68}, "against InP": {"in the gap": ["HSE06", "HISS", "TASK", "r²SCAN"]}, "in_HSE06": {"both_charges_can_be_the_lowest": true, "mass_weighted_distortion_angstrom_root_u": 11.5, "that without the shift of the whole InP against the rest": 9.3, "note": "The two charges differ in their bonds, so the distortion and any relaxation energy include that rebonding, which may have a barrier.", "from the edges of InP, eV": {"over_valence": 0.94, "under_conduction": 0.38}, "from the edges of amorphous HfO₂, eV": {"over_valence": 2.46, "under_conduction": 3.09}, "at the fixed atoms of charge 0": {"vertical_level_eV": 1.46, "relaxation_energy_eV": 0.52}, "at the fixed atoms of charge −1": {"vertical_level_eV": 0.6, "relaxation_energy_eV": 0.34}, "eV in a cell of twice the area": 1.02}}, {"charges": "−1/−2", "eV": {"HSE06": 1.28, "HISS": 1.48, "TASK": 1.22, "r²SCAN": 1.05}, "against InP": {"in the gap": ["HSE06", "HISS", "TASK"], "over the conduction edge": ["r²SCAN"]}, "in_HSE06": {"both_charges_can_be_the_lowest": true, "mass_weighted_distortion_angstrom_root_u": 3.5, "from the edges of InP, eV": {"over_valence": 1.28, "under_conduction": 0.04}, "from the edges of amorphous HfO₂, eV": {"over_valence": 2.8, "under_conduction": 2.75}, "at the fixed atoms of charge −1": {"vertical_level_eV": 1.59, "relaxation_energy_eV": 0.31}, "at the fixed atoms of charge −2": {"vertical_level_eV": 1.0, "relaxation_energy_eV": 0.28}, "eV in a cell of twice the area": 1.18}}], "U = E(q+1) + E(q−1) − 2E(q), in eV, by q": {"−1": {"HSE06": 0.34, "HISS": 0.39, "TASK": 0.36, "r²SCAN": 0.37}}, "charge_states": [{"charge": "+4", "formation_energy_eV": {"HSE06": 0.85, "HISS": 0.4, "r²SCAN": 1.81}, "in_HSE06": {"net_spin_moment_mu_B": 0, "atoms": [{"atom": "In222", "bonds_angstrom": {"P15": 2.739, "In23": 3.156, "In39": 3.166}, "bond_angles_degrees": [112.7, 120.8, 125.6], "iao_charge": 0.25}, {"atom": "O141", "bonds_angstrom": {"Hf143": 2.091, "Hf205": 2.123, "Hf184": 2.261, "In1": 2.272}, "bond_angles_degrees": [93.3, 94.3, 99.0, 103.3, 127.2, 130.6], "iao_charge": -0.79, "iao_charge_in_the_clean_stack": -0.78}, {"atom": "Hf219", "bonds_angstrom": {"O147": 2.036, "O175": 2.04, "O114": 2.069, "O167": 2.17, "O106": 2.182, "O182": 2.283, "O116": 2.329}, "iao_charge": 1.54, "iao_charge_in_the_clean_stack": 1.54}], "new_bonds_angstrom": {"In1–O141": 2.27, "In7–O190": 2.38, "P15–In222": 2.74, "In23–In222": 3.16, "In24–H110": 1.87, "In39–In222": 3.17}, "broken_bonds_angstrom": {"O141–Hf219": 3.03}, "largest_move_of_a_host_atom_angstrom": {"within 5 Å": 1.12, "beyond": 0.53}, "localised_orbitals": [{"eV": 0.79, "spin": "both", "filling": 0.0, "share_on_the_near_atoms": 0.71, "largest_shares": {"In222": 0.18, "In23": 0.15, "In39": 0.13, "P12": 0.07}}], "included_correction_for_periodic_images_eV": 0.76, "near_atoms_angstrom": {"In222": [-1.1, 0.92, -0.88], "In39": [-1.83, 1.56, 2.13], "In23": [-1.83, -2.04, -1.71], "In40": [1.61, -1.85, 2.16], "In24": [1.94, 1.84, -1.95], "P15": [-0.35, 2.76, -2.77], "P32": [2.77, 2.77, 0.28], "P16": [2.93, -0.29, -2.84], "P30": [2.83, -3.0, 0.32], "P12": [-3.2, -0.14, -2.7], "P28": [-3.08, 2.85, 0.33], "P26": [-3.01, -3.03, 0.29], "P47": [-0.05, 2.81, 3.31], "P48": [2.84, -0.07, 3.34], "P13": [-0.03, -3.28, -2.95], "P45": [-0.19, -3.12, 3.33], "P44": [-3.13, -0.18, 3.34], "In1": [4.4, -4.49, -3.91], "Hf184": [4.71, 4.54, -5.66], "Hf205": [-4.66, -5.18, -5.68], "Hf143": [3.94, -3.79, -7.23], "O141": [5.06, -5.06, -6.01], "O106": [-5.12, 4.66, -6.52], "O182": [4.34, 4.3, -7.54], "O167": [-4.55, -4.82, -7.64], "O116": [-3.74, 4.11, -8.61], "O175": [4.7, -5.06, -8.98], "Hf219": [6.11, 5.36, -8.5], "O147": [5.75, 3.8, -9.75], "O114": [-4.48, -5.78, -10.03]}}, "change of HSE06's formation energy in a cell of twice the area, eV": 0.07}, {"charge": "+3", "formation_energy_eV": {"HSE06": 1.13, "HISS": 0.8, "r²SCAN": 1.8}, "in_HSE06": {"net_spin_moment_mu_B": 1, "atoms": [{"atom": "In222", "bonds_angstrom": {"P15": 2.778, "In23": 2.922, "In39": 2.951, "In24": 3.207}, "bond_angles_degrees": [51.3, 114.1, 115.1, 115.9, 121.5, 123.8], "iao_charge": 0.23}, {"atom": "O141", "bonds_angstrom": {"Hf143": 2.086, "Hf205": 2.123, "Hf184": 2.257, "In1": 2.298}, "bond_angles_degrees": [92.7, 94.5, 98.4, 102.7, 127.9, 130.7], "iao_charge": -0.79, "iao_charge_in_the_clean_stack": -0.78}, {"atom": "Hf219", "bonds_angstrom": {"O147": 2.038, "O175": 2.04, "O114": 2.075, "O167": 2.163, "O106": 2.181, "O182": 2.279, "O116": 2.33}, "iao_charge": 1.54, "iao_charge_in_the_clean_stack": 1.54}], "new_bonds_angstrom": {"In1–O141": 2.3, "P15–In222": 2.78, "In23–In222": 2.92, "In24–H110": 1.85, "In24–In222": 3.21, "In39–In222": 2.95}, "broken_bonds_angstrom": {"O141–Hf219": 3.01}, "largest_move_of_a_host_atom_angstrom": {"within 5 Å": 1.19, "beyond": 0.52}, "hirshfeld_spins": {"In222": 0.24, "In23": 0.16, "In39": 0.14, "P12": 0.07}, "hyperfine_couplings_MHz": [{"atom": "In23", "isotope": "In-115", "isotropic": 522.6, "principal_values": [447.6, 452.6, 667.7]}, {"atom": "In222", "isotope": "In-115", "isotropic": -516.4, "principal_values": [-649.2, -629.4, -270.7]}, {"atom": "In39", "isotope": "In-115", "isotropic": 208.0, "principal_values": [147.1, 151.0, 325.8]}, {"atom": "P12", "isotope": "P-31", "isotropic": 84.0, "principal_values": [55.2, 58.8, 138.1]}], "localised_orbitals": [{"eV": -0.21, "spin": "up", "filling": 1.0, "share_on_the_near_atoms": 0.73, "largest_shares": {"In222": 0.21, "In23": 0.13, "In39": 0.1, "P12": 0.07}}, {"eV": 0.56, "spin": "down", "filling": 0.0, "share_on_the_near_atoms": 0.77, "largest_shares": {"In222": 0.21, "In23": 0.15, "In39": 0.13, "P12": 0.07}}, {"eV": 1.17, "spin": "up", "filling": 0.0, "share_on_the_near_atoms": 0.6, "largest_shares": {"In222": 0.2, "P15": 0.08, "In6": 0.08, "In39": 0.07}}, {"eV": 1.26, "spin": "down", "filling": 0.0, "share_on_the_near_atoms": 0.59, "largest_shares": {"In222": 0.19, "P15": 0.07, "In24": 0.07, "In6": 0.06}}], "included_correction_for_periodic_images_eV": 0.42, "near_atoms_angstrom": {"In222": [-0.72, 0.78, -0.69], "In23": [-1.66, -1.8, -1.68], "In39": [-1.69, 1.52, 2.0], "In40": [1.6, -1.83, 2.16], "In24": [2.03, 1.85, -1.95], "P15": [-0.35, 2.69, -2.67], "P32": [2.79, 2.79, 0.29], "P16": [2.94, -0.31, -2.85], "P30": [2.81, -2.99, 0.32], "P26": [-2.96, -2.96, 0.23], "P28": [-3.12, 2.85, 0.33], "P12": [-3.3, -0.18, -2.81], "P48": [2.85, -0.05, 3.33], "P47": [-0.06, 2.86, 3.33], "P13": [-0.05, -3.29, -2.97], "P44": [-3.08, -0.12, 3.3], "P45": [-0.19, -3.1, 3.32], "In1": [4.39, -4.51, -3.9], "Hf184": [4.7, 4.53, -5.65], "Hf205": [-4.67, -5.19, -5.68], "Hf143": [3.93, -3.8, -7.22], "O141": [5.05, -5.09, -6.02], "O106": [-5.13, 4.64, -6.51], "O182": [4.33, 4.29, -7.53], "O167": [-4.56, -4.84, -7.64], "O116": [-3.75, 4.11, -8.6], "O175": [4.69, -5.07, -8.98], "Hf219": [6.1, 5.35, -8.49], "O147": [5.75, 3.78, -9.74], "O114": [-4.5, -5.79, -10.03]}}, "change of HSE06's formation energy in a cell of twice the area, eV": 0.04, "higher_forms_without_the_electronic_search": {"r²SCAN": [{"eV_higher": 0.07, "net_spin_moment_mu_B": 1, "new_bonds_angstrom": {"P15–In222": 2.76, "In23–In222": 2.91, "In24–H110": 1.86, "In24–In222": 3.19, "In39–In222": 2.93}}]}}, {"charge": "0", "formation_energy_eV": {"HSE06": 2.66, "HISS": 2.73, "r²SCAN": 2.49}, "in_HSE06": {"net_spin_moment_mu_B": 2, "atoms": [{"atom": "In222", "bonds_angstrom": {"In23": 2.735, "In39": 2.823, "In40": 2.836, "In24": 2.967}, "bond_angles_degrees": [94.8, 106.4, 111.1, 112.0, 115.9, 116.5], "iao_charge": -0.15}], "new_bonds_angstrom": {"In23–In222": 2.74, "In24–H110": 1.97, "In24–In222": 2.97, "In39–In222": 2.82, "In40–In222": 2.84}, "largest_move_of_a_host_atom_angstrom": {"within 5 Å": 1.24, "beyond": 0.27}, "hirshfeld_spins": {"In222": 0.55, "In40": 0.19, "In39": 0.17, "In24": 0.14}, "hyperfine_couplings_MHz": [{"atom": "In40", "isotope": "In-115", "isotropic": 386.6, "principal_values": [346.4, 349.5, 463.9]}, {"atom": "In39", "isotope": "In-115", "isotropic": 387.7, "principal_values": [352.2, 355.8, 455.1]}, {"atom": "In222", "isotope": "In-115", "isotropic": 124.6, "principal_values": [-7.3, 189.9, 191.3]}, {"atom": "In24", "isotope": "In-115", "isotropic": 111.4, "principal_values": [82.6, 83.5, 168.2]}], "localised_orbitals": [{"eV": 0.07, "spin": "up", "filling": 1.0, "share_on_the_near_atoms": 0.73, "largest_shares": {"In222": 0.2, "In23": 0.13, "In39": 0.06, "P13": 0.05}}, {"eV": 0.28, "spin": "down", "filling": 1.0, "share_on_the_near_atoms": 0.76, "largest_shares": {"In222": 0.21, "In23": 0.16, "In39": 0.07, "P13": 0.06}}, {"eV": 0.47, "spin": "up", "filling": 1.0, "share_on_the_near_atoms": 0.78, "largest_shares": {"In222": 0.23, "In40": 0.12, "In39": 0.11, "P28": 0.09}}, {"eV": 0.6, "spin": "up", "filling": 1.0, "share_on_the_near_atoms": 0.74, "largest_shares": {"In222": 0.25, "In24": 0.11, "P15": 0.07, "P32": 0.07}}, {"eV": 1.38, "spin": "down", "filling": 0.0, "share_on_the_near_atoms": 0.81, "largest_shares": {"In222": 0.23, "In40": 0.14, "In39": 0.14, "P28": 0.08}}, {"eV": 1.46, "spin": "down", "filling": 0.0, "share_on_the_near_atoms": 0.69, "largest_shares": {"In222": 0.22, "In24": 0.12, "P15": 0.07, "P32": 0.05}}], "included_correction_for_periodic_images_eV": 0.0, "near_atoms_angstrom": {"In222": [0.0, 0.0, 0.0], "In23": [-1.52, -1.59, -1.63], "In39": [-1.58, 1.4, 1.88], "In40": [1.37, -1.55, 1.94], "In24": [1.68, 1.68, -1.79], "P32": [2.76, 2.77, 0.32], "P16": [2.91, -0.33, -2.86], "P30": [2.79, -2.99, 0.36], "P15": [-0.29, 2.97, -2.83], "P26": [-2.93, -2.9, 0.23], "P28": [-3.07, 2.83, 0.32], "P12": [-3.26, -0.14, -2.88], "P47": [-0.1, 2.86, 3.33], "P48": [2.87, -0.09, 3.35], "P13": [-0.07, -3.28, -3.0], "P45": [-0.15, -3.07, 3.32], "P44": [-3.1, -0.09, 3.31]}}, "change of HSE06's formation energy in a cell of twice the area, eV": 0.05, "higher_forms_without_the_electronic_search": {"r²SCAN": [{"eV_higher": 0.05, "net_spin_moment_mu_B": 0, "new_bonds_angstrom": {"In23–In222": 2.7, "In24–In222": 2.68, "In39–In222": 2.88, "In40–In222": 2.88}}]}}, {"charge": "−1", "formation_energy_eV": {"HSE06": 3.6, "HISS": 3.82, "r²SCAN": 3.17}, "in_HSE06": {"net_spin_moment_mu_B": 1, "atoms": [{"atom": "In222", "bonds_angstrom": {"In24": 2.674, "In23": 2.688, "In39": 2.762, "In40": 2.771}, "bond_angles_degrees": [99.4, 103.6, 110.2, 112.4, 115.7, 115.8], "iao_charge": -0.29}], "new_bonds_angstrom": {"In23–In222": 2.69, "In24–In222": 2.67, "In39–In222": 2.76, "In40–In222": 2.77}, "largest_move_of_a_host_atom_angstrom": {"within 5 Å": 0.24, "beyond": 0.1}, "hirshfeld_spins": {"In222": 0.26, "In40": 0.16, "In39": 0.13, "P30": 0.09}, "hyperfine_couplings_MHz": [{"atom": "In40", "isotope": "In-115", "isotropic": 756.8, "principal_values": [675.1, 680.9, 914.5]}, {"atom": "In39", "isotope": "In-115", "isotropic": 716.5, "principal_values": [654.3, 661.4, 833.9]}, {"atom": "In222", "isotope": "In-115", "isotropic": -105.3, "principal_values": [-242.0, -235.0, 161.3]}, {"atom": "P30", "isotope": "P-31", "isotropic": 119.6, "principal_values": [84.8, 86.7, 187.2]}], "localised_orbitals": [{"eV": 0.42, "spin": "down", "filling": 1.0, "share_on_the_near_atoms": 0.77, "largest_shares": {"In222": 0.21, "In23": 0.12, "In39": 0.08, "In40": 0.06}}, {"eV": 0.65, "spin": "up", "filling": 1.0, "share_on_the_near_atoms": 0.76, "largest_shares": {"In222": 0.23, "In24": 0.16, "In23": 0.09, "P26": 0.06}}, {"eV": 0.67, "spin": "up", "filling": 1.0, "share_on_the_near_atoms": 0.78, "largest_shares": {"In222": 0.22, "In40": 0.13, "In39": 0.1, "P30": 0.09}}, {"eV": 0.71, "spin": "down", "filling": 1.0, "share_on_the_near_atoms": 0.76, "largest_shares": {"In222": 0.22, "In24": 0.18, "In23": 0.08, "P15": 0.06}}, {"eV": 1.49, "spin": "down", "filling": 0.0, "share_on_the_near_atoms": 0.8, "largest_shares": {"In222": 0.23, "In40": 0.15, "In39": 0.12, "P30": 0.08}}], "included_correction_for_periodic_images_eV": 0.06, "near_atoms_angstrom": {"In222": [-0.21, -0.22, 0.17], "In24": [1.28, 1.34, -1.4], "In23": [-1.64, -1.69, -1.57], "In39": [-1.68, 1.32, 1.93], "In40": [1.31, -1.65, 1.99], "P32": [2.72, 2.75, 0.29], "P15": [-0.3, 2.94, -2.68], "P16": [2.85, -0.2, -2.84], "P30": [2.74, -3.02, 0.34], "P28": [-3.15, 2.8, 0.37], "P26": [-3.06, -3.0, 0.25], "P12": [-3.27, -0.14, -2.87], "P47": [-0.16, 2.82, 3.33], "P48": [2.81, -0.13, 3.35], "P13": [-0.09, -3.28, -2.99], "P45": [-0.23, -3.14, 3.39], "P44": [-3.2, -0.14, 3.37]}}, "change of HSE06's formation energy in a cell of twice the area, eV": 0.13}, {"charge": "−2", "formation_energy_eV": {"HSE06": 4.88, "HISS": 5.29, "r²SCAN": 4.22}, "in_HSE06": {"net_spin_moment_mu_B": 0, "atoms": [{"atom": "In222", "bonds_angstrom": {"In40": 2.652, "In24": 2.666, "In39": 2.666, "In23": 2.672}, "bond_angles_degrees": [100.3, 107.4, 108.0, 110.8, 114.5, 115.4], "iao_charge": -0.42}], "new_bonds_angstrom": {"In23–In222": 2.67, "In24–In222": 2.67, "In39–In222": 2.67, "In40–In222": 2.65}, "largest_move_of_a_host_atom_angstrom": {"within 5 Å": 0.14, "beyond": 0.13}, "localised_orbitals": [{"eV": 0.67, "spin": "both", "filling": 1.0, "share_on_the_near_atoms": 0.77, "largest_shares": {"In222": 0.2, "In23": 0.13, "In39": 0.07, "In40": 0.06}}, {"eV": 0.98, "spin": "both", "filling": 1.0, "share_on_the_near_atoms": 0.75, "largest_shares": {"In222": 0.21, "In24": 0.18, "In23": 0.08, "P26": 0.06}}, {"eV": 1.09, "spin": "both", "filling": 1.0, "share_on_the_near_atoms": 0.8, "largest_shares": {"In222": 0.22, "In40": 0.14, "In39": 0.12, "P30": 0.08}}], "included_correction_for_periodic_images_eV": 0.23, "near_atoms_angstrom": {"In222": [-0.24, -0.25, 0.27], "In24": [1.21, 1.31, -1.34], "In23": [-1.62, -1.65, -1.55], "In40": [1.32, -1.68, 1.86], "In39": [-1.73, 1.35, 1.79], "P32": [2.7, 2.73, 0.31], "P15": [-0.33, 2.95, -2.64], "P16": [2.83, -0.2, -2.82], "P30": [2.82, -3.09, 0.34], "P26": [-3.06, -2.99, 0.26], "P47": [-0.2, 2.8, 3.3], "P28": [-3.23, 2.88, 0.35], "P48": [2.8, -0.18, 3.33], "P12": [-3.29, -0.13, -2.87], "P13": [-0.09, -3.28, -2.98], "P45": [-0.19, -3.14, 3.38], "P44": [-3.2, -0.11, 3.36]}}, "change of HSE06's formation energy in a cell of twice the area, eV": 0.03}], "to_add_to_HSE06's_formation_energies_eV": {"with P from InP that is in equilibrium with the element In": -0.67, "with In from InP that is in equilibrium with the element P": 0.67}, "charges_tried_and_not_held": {"HSE06": {"+2": "the charge or a change of bonds went elsewhere in the stack", "+1": "the charge or a change of bonds went elsewhere in the stack"}, "r²SCAN": {"+2": "the charge or a change of bonds went elsewhere in the stack", "+1": "the charge or a change of bonds went elsewhere in the stack"}}, "agreement_of_the_functionals": {"formation_energies_of_one_sign": "5 of 5"}, "run_times": ["r²SCAN relaxation in our DFT code (221 atoms): 172 s on 16 vCPUs (AMD EPYC).", "search of the defect's forms with the learned potential PET-MAD, 2 runs (221 atoms): 165 to 220 s each on 16 vCPUs (AMD EPYC).", "r²SCAN single point with a search for lower states in our DFT code (221 atoms): 195 s on 32 vCPUs (AMD EPYC).", "r²SCAN rough single points on the proposed forms in our DFT code, 2 runs (221 atoms): 123 to 266 s each on 16 vCPUs (AMD EPYC 9755, Intel Xeon 6975P-C).", "r²SCAN relaxation in our DFT code, 46 runs (221 atoms): 14 to 40 s each on one H100.", "relaxations with a learned potential, and not DFT, 10 runs (221 atoms): 6 to 12 s each on one shared H100.", "r²SCAN single point with a search for lower states in our DFT code, 5 runs (221 atoms): 18 to 43 s each on one H100.", "HSE06 relaxation in our DFT code (221 atoms): 416 s on 32 vCPUs (AMD EPYC).", "HSE06 single point with a search for lower states in our DFT code (221 atoms): 71 s on one H200.", "HSE06 relaxation in our DFT code, 15 runs (221 to 442 atoms): 22 to 162 s each on one H100.", "HSE06 single point with a search for lower states in our DFT code, 11 runs (221 atoms): 64 to 151 s each on one H100.", "HISS single point with a search for lower states in our DFT code, 5 runs (221 atoms): 77 to 104 s each on one H100.", "HISS single point with a search for lower states in our DFT code (221 atoms): 102 s on one H200.", "TASK single point with a search for lower states in our DFT code, 5 runs (221 atoms): 19 to 43 s each on one H100.", "TASK single point with a search for lower states in our DFT code (221 atoms): 180 s on 32 vCPUs (AMD EPYC)."]}